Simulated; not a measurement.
{"fragment": "HBr", "formula": "HBr", "covered_by": "Br*, 7 in the cell, or 6.2 a nm²", "face": "Mo(110)", "about": "Part of a network of reactions for the thermal atomic layer deposition of Mo on itself. The slab was cut from the crystal at rev-vdW-DF2's lattice (a = 3.149 Å), and is 6.7 Å thick, with its lowest 50% of atoms held. In rev-vdW-DF2's tests of this slab with Cl, CO and an adatom, a finer k-mesh than the energies' moved an energy of adsorption by up to 0.03 eV (1.5%), a wider cell (where the site was the same) by 0.02 eV (0.8%), and more held layers by 0.02 eV (0.9%), where the percentages are of those energies' mean size. ", "method": "Plane-wave PAW DFT in our DFT code. rev-vdW-DF2 made the structures and vibrations, from starts that learned potentials proposed, and r²SCAN+rVV10, optB88-vdW and RPBE are single points on those structures. optB88-vdW is close kin to rev-vdW-DF2, so their agreement shows little. RPBE has no dispersion, so it binds large fragments too weakly, to the slab and to each other. A star marks what is adsorbed. Energies are electronic, with no zero-point energy unless they say so. PET-MAD ran with D3 dispersion. The slab is Mo64, with its lowest 32 atoms held, in a cell of 1.12 nm² by 25 Å, with a dipole correction. Its k-mesh is 2×2 shifted for structures and 3×3 for energies, which are extrapolated from a Gaussian smearing of 0.2 eV. Each energy had a search for lower electronic states. rev-vdW-DF2's also tested for a magnet, and the other methods have spin only where it found one. In a bond or a structure the slab's atoms are marked (s) and the layer's (l), and z is from the slab's highest atom under the layer alone. Atoms count as bonded within 1.22 times the sum of their covalent radii plus 0.1 Å, and hollows of different stacking aren't told apart. Wavenumbers are with the slab held still, so by the reduced mass the stretch of a bond to one of its atoms is too low, by up to about half where that atom is much the lighter. The layer is held still too, so the stretch of a heavy atom's bond to one of its light atoms can be several times too low. The layer's copies are spectators, and whatever the equation names is added to them. Every structure has that same count, which stay whole on the slab but are arranged anew, and its energy is taken against the layer alone, as its own search arranged it, which needn't be the lowest way. What is added can squeeze the spectators into the rest of a small cell, which can cost more than on a wide face at this coverage. Only a metal atom that is added, bare or in a complex, may bond to spectators, and not if one of its ligands is their like. Any other bond to one counts as another species, and so as another step. Whether such a layer would form, or last at a process's temperature, isn't tested here.", "the_layer_alone_in_rev-vdW-DF2": {"copies_by_their_bonds": {"Br to 3 Mo": 6, "Br to 4 Mo": 1}}, "known_errors": ["Against 9 binding energies of H, O and small molecules on Ru, Rh and Ir, derived from measurements, the mean absolute error was 0.33 eV (29% of the mean size) in rev-vdW-DF2, 0.49 (43%) in r²SCAN+rVV10, 0.33 (29%) in optB88-vdW and 0.29 (25%) in RPBE. In rev-vdW-DF2, all of them were too strong. RPBE's error is mostly that of NH₃ and two alkanes, which it binds too weakly or not at all. In rev-vdW-DF2, 7 differences between them of over 0.2 eV (0.61 on average) were 25% off, and 100% had the right sign. So rev-vdW-DF2 missed our pass mark (0.2 eV and 25%, with differences under 50% off and 85% right in sign). Trends between faces are barely tested. No measured case had a halogen, a precursor or a large ligand, or was on Mo or a compound.", "That check is of clean faces. Among spectators only two values were checked, water's binding among O on Ru and CO's barrier to burning among O on Rh (with 0.44 of a layer, against the measured 0.5), and the mean absolute error was 0.18 eV (20% of the mean size) in rev-vdW-DF2, 0.33 (37%) in r²SCAN+rVV10, 0.18 (21%) in optB88-vdW and 0.27 (30%) in RPBE. These are too few for a pass.", "A lower arrangement may exist. A fragment that is no step's reactant has seldom had such a start.", "Of 161 random states and tops on covered faces, a search twice as long from another seed found one lower by over 0.1 eV for 29 (18%), by 1.12 eV at most, and only a higher one for 25. It found one for 1 of the 2 that had none.", "In 14 random cases with no spin in the narrower cells, VASP's r²SCAN+rVV10 gave the saddles' heights over their two ends within 0.008 eV of this program's on average (1.0% of their mean size), and 0.04 eV at worst."], "search": "The learned potential PET-MAD relaxed 56 starts, and then 32 changes to the lowest. Some were set aside, as it broke up (16 starts). Another learned potential relaxed the lowest again. DFT relaxed 4 of the proposed structures.", "reaction": "HBr(g) → HBr*", "its_energy_eV": {"covered": {"rev-vdW-DF2": -0.46, "r²SCAN+rVV10": -0.51, "optB88-vdW": -0.49, "RPBE": 0.21, "range": "0.72 eV, 172% of their mean size (0.05 eV without RPBE)", "signs": "differ, but only by RPBE's"}, "clean": {"rev-vdW-DF2": -0.52, "r²SCAN+rVV10": -0.58, "optB88-vdW": -0.5, "RPBE": 0.05}}, "rise_from_the_clean_face_eV": {"rev-vdW-DF2": 0.06, "r²SCAN+rVV10": 0.08, "optB88-vdW": 0.01, "RPBE": 0.17, "range": "0.16 eV, of values near zero (0.07 eV without RPBE)", "signs": "too near zero to tell"}, "in_rev-vdW-DF2": {"bonded": "Br to 1 Mo", "bonded_on_the_clean_face": "Br to 2 Mo", "bonds_to_the_slab_Å": {"Br1–Mo(s)": [2.77]}, "own_bonds_Å": {"Br1–H2": 1.49}, "bader_charge_e": -0.03, "bader_charges_e": {"Br1": -0.2, "H2": 0.17}, "work_function_eV": {"the_layer_alone": 4.38, "with_it": 4.28}, "wavenumbers_cm-1": "54 80 90 355 469 1886", "to_the_nearest_spectators_Å": ["H2–Br(l) 2.21", "Br1–Br(l) 3.72", "Br1–Br(l) 3.73"], "structure_Å": "Br1 0.00 0.00 2.60; H2 0.22 1.46 2.86; Mo(s) -0.35 0.23 -0.13; Br(l) 0.40 3.54 2.14; Br(l) -3.32 -1.58 2.04; Br(l) -3.01 2.12 2.01"}, "run_times": ["a search for a fragment's layers with the learned potential PET-MAD (78 atoms): 1,186 s on 16 vCPUs (AMD EPYC).", "anneals by molecular dynamics, and relaxations with a learned potential, and not DFT (71 atoms): 87 s on one shared H100.", "relaxations with a learned potential, and not DFT, 2 runs (71 to 73 atoms): 1 to 2 s each on one shared H100.", "rev-vdW-DF2 relaxation of a slab in our DFT code, 9 runs (71 to 73 atoms): 37 to 239 s each on 16 vCPUs (AMD EPYC, Intel Xeon).", "rev-vdW-DF2 single point on a slab in our DFT code, with a search for lower electronic states, 4 runs (71 to 73 atoms): 45 to 313 s each on 16 vCPUs (AMD EPYC).", "a search for a fragment's poses with the learned potential PET-MAD (66 atoms): 82 s on 16 vCPUs (AMD EPYC).", "a search for a fragment's poses among spectators with the learned potential PET-MAD (73 atoms): 197 s on 16 vCPUs (AMD EPYC).", "r²SCAN+rVV10 single point on a slab in our DFT code, with a search for lower electronic states, 2 runs (71 to 73 atoms): 154 to 218 s each on 16 vCPUs (AMD EPYC, Intel Xeon).", "optB88-vdW single point on a slab in our DFT code, with a search for lower electronic states, 2 runs (71 to 73 atoms): 54 to 116 s each on 16 vCPUs (Intel Xeon).", "RPBE single point on a slab in our DFT code, with a search for lower electronic states, 2 runs (71 to 73 atoms): 45 to 92 s each on 16 vCPUs (AMD EPYC, Intel Xeon).", "rev-vdW-DF2 force constants of an adsorbate by finite differences in our DFT code (73 atoms): 521 s on 16 vCPUs (Intel Xeon)."]}